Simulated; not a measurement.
{"formula": "Bi12SnO20", "space_group": "I23", "property": "lattice thermal conductivity", "of": {"temperature_K": 600}, "method": {"name": "the phonons' Boltzmann equation with three-phonon, four-phonon and isotope scattering, and wave-like tunnelling between branches, on forces from r²SCAN", "program": "The DFT code, phono3py 4.13 and FourPhonon 1.3, with our own scripts for the force constants", "known_error": "In our tests near 300 K, some in PBEsol, crystals that were too anharmonic for this method or had imaginary modes came out at 0.3 to 4 times the measured value."}, "notes": ["The crystal is taken as perfectly ordered, and any mixing of its elements on one kind of site, as in a solid solution, would usually lower the conductivity, and greatly if their masses differ widely.", "Wavevectors q are in the reciprocal axes of the conventional cell.", "The vibrations are calculated without spin–orbit coupling, which can shift them with such heavy atoms.", "The remaining notes are on the crystal's structure and ground state.", "With spin–orbit coupling a gap in r²SCAN is usually too narrow, so it needn't be nearer the real one than the gap without."], "caution": "Some of these results are doubtful; see the notes after them.", "values": {"conductivity_W_per_m_K": null}, "structure": {"cell": {"a": 10.26}, "sites": [["Bi", "24f", 0.0153, 0.1767, 0.3198], ["Sn", "2a", 0, 0, 0], ["O", "8c", 0.1888, 0.1888, 0.1888], ["O", "8c", 0.3894, 0.3894, 0.3894], ["O", "24f", 0.0119, 0.3661, 0.7455]], "relaxed_in": "r²SCAN", "starting_structure": "a calculated one from the Materials Cloud three-dimensional crystals database, as copied in the data set Massive Atomic Diversity"}, "ground_state": {"method": "r²SCAN", "program": "dft", "energy_above_hull_meV_per_atom": 16, "magnetic_order": "none"}, "notes_on_the_results": {"notes": ["The conductivity isn't settled, since at 600 K the calculated widths of its phonons are on average 13.9% of their frequencies, and we trust this perturbation theory only up to 8%. The fitted force constants give no imaginary phonon.", "The solution itself came to 0.85 W/(m K), as a mean over directions. That and the figures below may be far off, and count as no values. In our tests, crystals that were too anharmonic mostly came out at 0.4 to 0.9 times their measured conductivities, but CuI at 4 times. The force constants were fitted to the forces in 44 randomly displaced supercells, with Born charges found by perturbation theory with r²SCAN.", "The heat capacity is 2.41 MJ/(m³ K). In displacements as large as classical thermal motion's, the cubic forces are 24% of the harmonic ones. The strongest bonds set that figure, which says little of a loosely held atom. Over all the modes, most of which carry little heat, the phonons' widths are on average 13.9% of their frequencies. Four-phonon collisions make 36% of the scattering of those that carry the heat.", "Half of the heat is carried by phonons below 30 cm⁻¹, and nine tenths below 250, in a spectrum that reaches 646 and whose widest gap runs from 382 to 428. Half is carried by free paths of over 4.3 nm, in modes that hold 0.61% of the heat capacity. Half is carried by phonons that are faster than 1.6 km/s, and half by those that live longer than 2.7 ps. These medians follow whichever modes still carry the heat, so more scattering can raise them.", "By frequency, in steps of 50 cm⁻¹ from zero, the shares of the heat are 71, 9, 4, 4, 2, 2, 2, 1, 1 and 1%, with 5% above 500. By branch, counted from the lowest at each wavevector, the first 6 carry 22, 31, 15, 1, 1 and 1%, and the other 93 together 29%.", "These are the 8 modes with the largest shares of the heat on this mesh of 125 wavevectors, each with its number of equivalent wavevectors, its frequency, speed and lifetime, and their joint share: branch 2 at q = (1/5, 1/5, 0), ×12, 21 cm⁻¹, 2.1 km/s, 7.0 ps, 18.5%; branch 3 at q = (1/5, 1/5, 0), ×12, 30 cm⁻¹, 2.9 km/s, 2.7 ps, 14.0%; branch 1 at q = (1/5, 1/5, 0), ×12, 16 cm⁻¹, 1.7 km/s, 6.1 ps, 10.9%; branch 1 at q = (2/5, 1/5, 1/5), ×24, 28 cm⁻¹, 1.4 km/s, 3.2 ps, 5.4%; branch 2 at q = (2/5, 1/5, 1/5), ×24, 31 cm⁻¹, 1.6 km/s, 1.9 ps, 4.4%; branch 2 at q = (2/5, 0, 0), ×6, 22 cm⁻¹, 1.5 km/s, 5.2 ps, 2.9%; branch 1 at q = (2/5, 2/5, 0), ×12, 31 cm⁻¹, 1.4 km/s, 3.0 ps, 2.5%; branch 1 at q = (2/5, 0, 0), ×6, 21 cm⁻¹, 1.3 km/s, 5.1 ps, 2.4%. The modes nearest Γ also stand for the longer waves that the mesh misses, so their shares, and those of the lowest frequencies, depend on the mesh. The four-phonon rates are sampled at random, so the lifetime and share of a mode that is scattered mostly that way can be far off.", "It would be 16% higher without four-phonon scattering, the same with one isotope of each element, and the same by relaxation times. Tunnelling between modes gives 75% of it, or 0.64 W/(m K), which is left out of the shares of the heat above. Tunnelling isn't calculated again for any figure in grains, with one isotope or without four-phonon scattering. Our own correction for the longest sound waves, which phono3py's mesh samples poorly, gives 5% of the conductivity. In grains of 100 nm, whose walls scatter every phonon, it is 0.84 W/(m K), or 99% as much.", "At 600 K its phonons are strongly damped. Heat then also shifts their frequencies, which is left out, and can change the value by a third or more.", "A separate calculation of its harmonic spectrum, by frozen waves, found no imaginary mode at its own wavevectors.", "The remaining notes are on the crystal's structure and ground state.", "The ground state's band edges weren't searched for again with spin–orbit coupling, so its gap with that may be too wide.", "Without spin–orbit coupling, a wide gap in r²SCAN of an oxide of Bi is typically within about 10% of the measured edge of absorption."]}, "run_times": {"this_property": ["Drawing of randomly displaced supercells: 2 s on 4 vCPUs (Intel Xeon).", "r²SCAN single point, 48 runs: from 12 s (99 atoms, 2 k-points) to 96 s (165 atoms, 4 k-points) on 16 vCPUs, summing to 23 min.", "r²SCAN DFPT permittivity and Born charges with their ground state (33 atoms, 3×3×3 k-mesh, 3×3×3 k-mesh for the density and further k-points of its own for the field's response): 37 s on 16 vCPUs (AMD EPYC).", "phono3py and FourPhonon, phonon Boltzmann transport with three-phonon scattering and randomly sampled four-phonon processes, after a fit of force constants to given forces (33 atoms, 125 three-phonon q-points): 96 s on 16 vCPUs (AMD EPYC).", "Together these used 6.7 vCPU-hours."]}}